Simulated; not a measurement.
{"material": "amorphous As₇Ge₇S₄₃Te₄₃", "nominal_atomic_percent": {"As": 7.0, "Ge": 7.0, "S": 43.0, "Te": 43.0}, "how_its_cells_were_made": "A learned potential (a NEP) cooled 6 melts of about 100 atoms (starting temperature 1200 K) at 0.7 K/ps, under 0.3 GPa, and another, PET-MAD, annealed them. VASP, in r²SCAN+rVV10 without spin, then relaxed each glass's atoms and volume at 0 K. The melts were cooled under a load, which was chosen to bring six trial glasses near their measured densities. So fast a quench leaves more disorder than a real glass has, and the composition may really crystallise or unmix.", "cell": "Number 2 of 6. One cell's values scatter about the glass's.", "atoms_in_the_cell": {"As": 8, "Ge": 7, "S": 43, "Te": 43}, "structure": {"method": "A learned potential's quench, last relaxed in r²SCAN+rVV10 by our DFT code.", "cubic_cell_side_angstrom": 14.612, "positions_angstrom": {"As": [[7.25, 5.48, 3.21], [2.42, 0.42, 5.81], [6.79, 10.94, 6.85], [3.85, 0.45, 8.71], [13.64, 12.65, 1.56], [7.38, 6.81, 10.28], [1.64, 12.09, 11.34], [2.42, 5.22, 9.47]], "Ge": [[13.0, 13.02, 4.53], [6.08, 0.38, 1.13], [1.8, 11.12, 0.4], [3.83, 13.49, 13.55], [14.27, 4.19, 7.92], [3.0, 4.77, 12.69], [3.47, 11.85, 7.03]], "S": [[7.2, 9.02, 9.83], [7.79, 9.39, 5.55], [7.45, 1.78, 7.32], [5.0, 0.75, 13.82], [9.83, 10.84, 12.06], [13.38, 11.99, 6.42], [2.95, 4.68, 3.01], [4.47, 1.08, 6.62], [13.28, 3.01, 6.28], [0.04, 13.81, 3.26], [4.73, 10.16, 6.26], [4.92, 1.24, 2.87], [11.8, 0.18, 5.24], [1.07, 4.01, 13.59], [0.12, 6.27, 5.36], [8.72, 4.81, 4.8], [2.39, 14.17, 11.99], [8.53, 12.23, 11.33], [13.72, 6.25, 7.13], [2.7, 6.91, 12.3], [8.02, 1.4, 0.78], [11.9, 11.98, 2.88], [1.69, 0.08, 7.93], [12.06, 5.46, 3.7], [10.61, 1.86, 9.1], [3.29, 3.59, 10.79], [3.27, 9.56, 0.73], [2.93, 12.91, 5.16], [0.52, 11.35, 13.19], [14.42, 12.86, 10.27], [1.86, 3.87, 7.69], [6.3, 12.85, 1.76], [9.6, 6.75, 9.98], [4.51, 12.87, 8.74], [2.75, 13.12, 0.87], [5.36, 12.04, 12.87], [0.12, 10.7, 1.8], [8.29, 7.53, 3.01], [1.7, 10.82, 7.96], [4.72, 4.28, 14.0], [4.34, 6.14, 8.67], [5.66, 6.33, 4.65], [6.79, 12.72, 5.44]], "Te": [[9.94, 8.97, 6.53], [12.56, 9.34, 9.62], [8.64, 12.31, 1.61], [9.59, 6.45, 7.54], [0.4, 8.54, 10.41], [2.23, 7.44, 5.86], [5.82, 4.32, 8.03], [6.98, 3.15, 11.28], [11.3, 14.04, 9.27], [6.72, 2.37, 4.11], [7.8, 6.93, 13.0], [8.23, 10.03, 14.61], [0.03, 7.43, 12.94], [9.15, 13.17, 5.63], [13.03, 6.04, 1.61], [9.07, 12.62, 8.51], [6.61, 8.93, 1.97], [12.41, 3.57, 14.45], [0.76, 3.41, 2.8], [0.51, 10.0, 6.06], [11.86, 8.36, 12.84], [9.79, 2.63, 7.04], [9.68, 5.01, 14.02], [11.05, 7.87, 0.82], [4.67, 4.3, 5.49], [2.79, 6.61, 1.62], [10.5, 3.5, 3.39], [8.89, 0.76, 2.99], [7.22, 0.95, 9.58], [14.02, 1.14, 10.53], [9.14, 0.05, 12.18], [13.44, 0.83, 13.23], [11.16, 13.81, 13.81], [4.83, 9.5, 9.83], [2.57, 8.78, 3.4], [12.69, 1.93, 2.04], [9.72, 3.2, 11.87], [5.47, 6.51, 0.18], [4.38, 9.81, 12.51], [12.21, 11.61, 11.32], [13.62, 0.65, 6.81], [1.67, 2.23, 0.49], [13.54, 4.02, 10.38]]}}, "density": {"method": "The volume that VASP's r²SCAN+rVV10 gave after the learned potential's quench.", "known_error": "It was about 4% under the measured density in 32 chalcogenide glasses and films.", "g_per_cm3": 4.24}, "thermal_conductivity": {"method": "Calculated by the harmonic theory of Allen and Feldman, in r²SCAN+rVV10 without spin, by our plane-wave PAW DFT code. That relaxed the cell's atoms again at its volume, to 0.003 eV/Å, and found its force constants by perturbation theory, at 300 eV and Γ. They were interpolated to 4×4×4 wavevectors. The long-ranged forces of the Born charges are left out in this cell, where the filled and empty levels at that k-point, which may be a defect's, lie within 0.5 eV, and the levels there are smeared by 0.05 eV. A mode's diffusivity sums its couplings to the others by the heat flux, and we gave that sum's delta function a Gaussian's standard deviation of 0.4 meV, which is four spacings of the lower half of the modes. The modes have Bose–Einstein statistics, and the structure is frozen at every temperature. Anharmonicity, the long free paths of sound waves, any electrons' heat and a film's interfaces are left out.", "known_error": "It usually reads low, and it failed its check on changes. For about 35 chalcogenide glasses and films at room temperature, it gave a median of about 0.75 of the measured value, and 0.6 to 1.15 for eight in ten. Most bulk selenides read about 0.7, as did Ge₂Sb₂Te₅, the best-measured film, while one laboratory's films and two Te-rich glasses mostly read high. It followed the changes among bulk Ge–Ga–Se glasses, but among like tellurides it did worse than assuming none. Other temperatures are unchecked, and many such glasses soften or crystallise below 600 K.", "at_300_k_w_per_m_k": 0.142, "along_x_y_and_z_at_300_k_w_per_m_k": [0.141, 0.149, 0.138], "by_temperature_w_per_m_k": {"100 K": 0.131, "150 K": 0.137, "200 K": 0.14, "250 K": 0.142, "300 K": 0.142, "400 K": 0.143, "500 K": 0.144, "600 K": 0.144}}, "run_times": ["r²SCAN+rVV10 relaxation, perturbation theory and Allen–Feldman sums in our DFT code (101 atoms): 984 s on 16 vCPUs (AMD EPYC)."]}